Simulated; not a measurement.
{"formula": "KNaO", "space_group": "P4/nmm", "property": "relaxed structure and formation energy", "method": {"name": "r²SCAN", "program": "dft", "known_error": "On oxides and halides in our tests, it missed measured formation enthalpies by 0.07 eV per atom and volumes by 1% on average. Its competing phases and elements may have used any of our builds. Put on one zero, their energies agreed within 0.13 meV per atom in nine of ten, but about one magnetic run in fifty ended in another state."}, "notes": ["A learned potential took the relaxation's first steps, and DFT finished it. No distortion of lower symmetry was looked for, except any that an order of spins or orbitals brings, so the crystal may be unstable against one.", "The hull is built from a list of measured and predicted phases of these elements, in the same method. Most of those were relaxed by a learned potential and then loosely by DFT, which in a few left the potential's cell as it was.", "The formation energy is relative to bcc K, bcc Na and O₂ molecules.", "The gap in r²SCAN is typically 20 to 30% too narrow, by our tests."], "structure": {"origin_choice": 2, "cell": {"a": 3.966, "c": 6.175}, "sites": [["K", "2c", 0.25, 0.25, 0.365], ["Na", "2a", 0.75, 0.25, 0], ["O", "2c", 0.25, 0.25, 0.7937]], "relaxed_in": "r²SCAN", "before_relaxation": {"source": "a calculated one from the Materials Project", "space_group": "P4/nmm", "origin_choice": 2, "cell": {"a": 3.962, "c": 6.172}, "sites": [["K", "2c", 0.25, 0.25, 0.3649], ["Na", "2a", 0.75, 0.25, 0], ["O", "2c", 0.25, 0.25, 0.7945]]}}, "values": {"formation_energy_eV_per_atom": -1.259, "energy_above_hull_meV_per_atom": 2, "cohesive_energy_eV_per_atom": 2.85, "band_gap_eV": 3.03, "gap_is_direct": false, "least_direct_gap_eV": 3.14, "density_g_per_cm3": 2.67, "volume_Å3_per_atom": 16.19, "magnetic_order": "none", "dimensions_of_bonding": 3, "is_polar": false, "nearest_neighbours_Å": {"Na–O": 2.36, "K–O": 2.65}, "neighbours": {"K": "5 O (1 at 2.65 and 4 at 2.97 Å) [KO₅ square pyramid; 1 more O at 3.53 Å]", "Na": "4 O at 2.36 Å [NaO₄ tetrahedron, angles 107 to 115°]", "O": "4 Na at 2.36 Å and 5 K (1 at 2.65 and 4 at 2.97 Å)"}, "shortest_distances_of_other_pairs_Å": {"Na–Na": 2.8, "K–Na": 3.0, "K–K": 3.26}, "lowest_mixture_of_other_formulas": [{"formula": "K2O", "space_group": "Fm-3m", "share_of_atoms": 0.5, "formation_energy_eV_per_atom": -1.167, "structure_is_from": "the Materials Project"}, {"formula": "Na2O", "space_group": "Fm-3m", "share_of_atoms": 0.5, "formation_energy_eV_per_atom": -1.356, "structure_is_from": "the Materials Project"}], "energy_above_that_mixture_meV_per_atom": 2}, "notes_on_the_results": {"notes": ["Through its 4 O, Na shares edges with 4 Na, and corners with 4 Na (Na–O–Na 115°). That count leaves out K.", "Learned potentials relaxed some other structures of this formula and put them higher, and DFT didn't calculate them. The nearest is in space group Cmce, and is estimated to lie about 100 meV per atom higher.", "The relaxed crystal is itself among the listed phases, one from the Materials Project, and the Materials Project or the COD lists a sample in its space group.", "No moments survive from a start with parallel spins.", "The band gap is indirect, from Z to Γ. The least direct gap lies at Γ."]}, "run_times": {"relaxation_and_ground_state": ["r²SCAN single point, 2 runs (6 atoms): 5 s (96 k-points, spin-polarised) and 6 s (384 k-points) on 4 vCPUs (AMD EPYC).", "r²SCAN relaxation (6 atoms, 96 k-points, 5 steps): 8 s on 4 vCPUs (AMD EPYC).", "r²SCAN single point with band energies, 2 runs (6 atoms, 96 k-points): 5 s (bands at 66 k-points) and 5 s (bands at 6 k-points) on 4 vCPUs (AMD EPYC).", "Together these used 1.9 vCPU-minutes."]}}